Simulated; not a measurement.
{"formula": "Hf5CuZn4", "space_group": "P4/mmm", "property": "orbital make-up of the electronic states", "method": {"name": "r²SCAN, with Löwdin's projections of the states", "program": "our DFT code", "known_error": "In our tests on 61 crystals, our DFT code and VASP agreed within 0.05 eV on a centre and 1 point on a share nine times in ten, but another choice of orbitals often changes a share by 10 to 60% of itself, and typically moves a centre by 0.1 eV, or by 0.3 for an early metal's d and 0.7 for a metal's p."}, "notes": ["Our DFT code projects the states on free atoms' orbitals, made orthogonal by Löwdin's method, and our own script averages over energy, so counts and shares are approximate.", "A shell's centre is the mean energy of the middle 80% of its filled states, over all its element's atoms, and its marks are the means around their 10% and 90% points. Its count includes its share of the bonds, so a formally empty shell has one too.", "In our tests against measurement (in arXiv:1505.05245 and arXiv:2007.11150), r²SCAN put the d states of Zn and Cd 1.6 to 3.2 eV too high.", "Energies are from the Fermi level, and states are counted down to −12 eV, or −17 for Hf 5d and Zn 3d. A shell may have gaps between its marks, so its centre is a mean and needn't be a level. Weight in a distant band can pull a mark far out, and the centre too.", "Densities of states are of both spins, and are converged to about 5%, except beside narrow peaks and in dips. Those at the Fermi level are averaged over about 0.1 eV, so beside a steep edge they take in its tail.", "The rest of the states lies in shells that aren't named, such as most elements' outer s, or in no orbital, as between the atoms. Most metals' empty p shells aren't projected on, so their neighbours' counts and shares take in part of that weight.", "These states are calculated without spin–orbit coupling, which would split Hf 5d."], "caution": "The crystal's structure or ground state is in some doubt; see the notes after the results.", "structure": {"cell": {"a": 3.269, "c": 16.351}, "sites": [["Hf", "1a", 0, 0, 0], ["Hf", "2g", 0, 0, 0.2014], ["Hf", "2g", 0, 0, 0.4037], ["Cu", "1d", 0.5, 0.5, 0.5], ["Zn", "2h", 0.5, 0.5, 0.1006], ["Zn", "2h", 0.5, 0.5, 0.3024]], "relaxed_in": "r²SCAN", "starting_structure": "a calculated one from the Alexandria database"}, "values": {"filled_shells": {"Hf 5d": {"electrons_per_atom": 3.5, "centre_eV": -2.04, "lower_mark_eV": -5.4, "upper_mark_eV": -0.4}, "Cu 3d": {"electrons_per_atom": 9.6, "centre_eV": -3.44, "lower_mark_eV": -4.0, "upper_mark_eV": -2.4}, "Zn 3d": {"electrons_per_atom": 9.9, "centre_eV": -7.45, "lower_mark_eV": -7.6, "upper_mark_eV": -7.2}}, "states_at_the_fermi_level_per_eV_per_atom": 0.52, "mean_states_per_eV_per_atom_in_ranges_from_the_fermi_level": {"−1.5 to 0 eV": 0.69, "−0.3 to 0 eV": 0.6, "0 to 0.3 eV": 0.42, "0 to 1.5 eV": 0.6}, "shares_at_the_fermi_level_percent": {"Hf 5d": 78, "Cu 3d": 6, "Zn 3d": 1, "the rest": 15}, "states_at_the_fermi_level_per_eV_per_atom_of_its_element": {"Hf 5d": 0.82, "Cu 3d": 0.32, "Zn 3d": 0.011}}, "ground_state": {"method": "r²SCAN", "program": "our DFT code", "energy_above_hull_meV_per_atom": 36, "magnetic_order": "antiferromagnetic", "kind_of_order_is_decided_in_this_method": false}, "notes_on_the_results": {"notes": ["Within 1.5 eV of the Fermi level the density of states, per eV and atom and averaged over about 0.1 eV, is highest (1.02) at −0.55 eV. It stays above half of that from −1.13 to +0.13 eV. Within 1.5 eV of the Fermi level it is lowest (0.27) at +0.30 eV.", "The remaining notes are on the crystal's structure and ground state.", "The magnetic order is undecided, since the lowest states are too close to rank with confidence. DFT often gives a metal weak moments that the real one lacks, so this one's may not be real."]}, "run_times": {"this_property": ["Our DFT code, r²SCAN single point with density of states (20 atoms, 363 k-points, 1,200-point k-mesh for the density of states, spin-polarised): 5.2 min on 16 vCPUs (Intel Xeon)."]}}